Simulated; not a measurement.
{"material": "amorphous Ta₀.₆Al₀.₄O₂.₁ on 4H-SiC", "family": "amorphous insulators on GaN and silicon carbide", "design": {"channel": "4H-SiC", "host": "Ta", "guest": "Al", "share": 0.4, "nitrogen": 0}, "what": "one periodic stack of amorphous Ta₀.₆Al₀.₄O₂.₁ and 4H-SiC(0001), with two interfaces", "formula": "Al12Ta18C120H24O75Si120", "method": "Quenched from the melt with the learned potential PET-MAD, and partly relaxed in r²SCAN with the channel's inner planes held. The barriers use this stack's line-up, HSE06 edges for the channel, and dielectric-dependent PBE0 edges for the vibrating glass. The channel is two mirrored halves, whose backs are capped with hydrogen and face each other across a gap.", "check_against_measurements": {"summary": "Barriers for holes were compared with 18 photoemission values from three groups, mostly of simple oxides on GaN. A change of insulator within one group's values was 0.63 eV off, against 1.03 eV for predicting no change, but among the metal oxides alone it was hardly better than predicting no change. Barriers for electrons failed the same check (1.6 eV off, no better than no change), and oxynitrides, the interface's own dipole and the other properties are unchecked.", "properties": {"barrier for holes": {"bar": "missed, with an error in a change of 0.63 eV, where 0.5 was allowed and predicting no change gives 1.03", "least_change_taken_as_resolved": "0.65 eV"}}, "failed": {"barrier for electrons": "an error in a change of 1.63 eV, against a bar of 0.50 and 1.60 for predicting no change"}}, "caveats": ["The hybrid's gaps of these glasses can miss those of real films by about 2 eV either way. Silica's is 9.9 eV against a measured 8.9 (Afanas'ev and Stesmans, 2000), and MgO's barriers on GaN are 2.3 eV for holes and 0.1 for electrons, against a measured 1.2 and 2.8 (Supardan and colleagues, 2019)."], "caution": "Some of these results are doubtful; see the notes after them.", "quench_ps": 14.1, "barriers_ev": {"electrons": 0.334, "holes": 2.899}, "r2scan_gap_at_one_k_point_ev": 1.412, "largest_force_left_ev_angstrom": 0.211, "structure_from_learned_potential": {"lattice_angstrom": [[9.228, 5.328, 0.0], [-9.228, 5.328, 0.0], [0.0, 0.0, 45.408]], "sites_fractional": [["Si", 0.9981, 0.4993, 0.6041], ["Si", 0.1658, 0.836, 0.6028], ["Si", 0.9979, 0.0052, 0.6054], ["Si", 0.1678, 0.3378, 0.6037], ["Si", 0.3359, 0.6689, 0.6027], ["Si", 0.3387, 0.1741, 0.6044], ["Si", 0.4996, 0.5024, 0.6024], ["Si", 0.6676, 0.8387, 0.6027], ["Si", 0.4994, 0.0004, 0.6031], ["Si", 0.6671, 0.338, 0.6023], ["Si", 0.8346, 0.6708, 0.6043], ["Si", 0.8365, 0.1709, 0.6053], ["C", 0.1662, 0.6675, 0.5906], ["C", 0.3337, 0.0034, 0.5902], ["C", 0.1682, 0.1699, 0.5911], ["C", 0.3334, 0.5021, 0.589], ["C", 0.5, 0.835, 0.5887], ["C", 0.5015, 0.3378, 0.5884], ["C", 0.6671, 0.6703, 0.59], ["C", 0.8334, 0.0049, 0.5897], ["C", 0.6684, 0.1691, 0.5907], ["C", 0.8356, 0.5038, 0.5897], ["C", 0.0006, 0.8384, 0.5902], ["C", 0.0, 0.3349, 0.5899], ["Si", 0.1662, 0.6664, 0.5484], ["Si", 0.3333, 0.0009, 0.5484], ["Si", 0.1668, 0.167, 0.5489], ["Si", 0.3332, 0.5, 0.5478], ["Si", 0.5001, 0.8335, 0.5477], ["Si", 0.5, 0.334, 0.5477], ["Si", 0.6668, 0.6673, 0.5483], ["Si", 0.8335, 0.0013, 0.5484], ["Si", 0.6674, 0.1668, 0.5486], ["Si", 0.8339, 0.5008, 0.5482], ["Si", 1.0, 0.8346, 0.5485], ["Si", 0.9996, 0.3331, 0.5484], ["C", 0.1667, 0.5, 0.5343], ["C", 0.3333, 0.8333, 0.5343], ["C", 0.1667, 1.0, 0.5343], ["C", 0.3333, 0.3333, 0.5343], ["C", 0.5, 0.6667, 0.5343], ["C", 0.5, 0.1667, 0.5343], ["C", 0.6667, 0.5, 0.5343], ["C", 0.8333, 0.8333, 0.5343], ["C", 0.6667, 1.0, 0.5343], ["C", 0.8333, 0.3333, 0.5343], ["C", 0.0, 0.6667, 0.5343], ["C", 0.0, 0.1667, 0.5343], ["Si", 0.1667, 0.5, 0.4926], ["Si", 0.3333, 0.8333, 0.4926], ["Si", 0.1667, 1.0, 0.4926], ["Si", 0.3333, 0.3333, 0.4926], ["Si", 0.5, 0.6667, 0.4926], ["Si", 0.5, 0.1667, 0.4926], ["Si", 0.6667, 0.5, 0.4926], ["Si", 0.8333, 0.8333, 0.4926], ["Si", 0.6667, 1.0, 0.4926], ["Si", 0.8333, 0.3333, 0.4926], ["Si", 0.0, 0.6667, 0.4926], ["Si", 0.0, 0.1667, 0.4926], ["C", 0.1667, 0.6667, 0.4787], ["C", 0.3333, 0.0, 0.4787], ["C", 0.1667, 0.1667, 0.4787], ["C", 0.3333, 0.5, 0.4787], ["C", 0.5, 0.8333, 0.4787], ["C", 0.5, 0.3333, 0.4787], ["C", 0.6667, 0.6667, 0.4787], ["C", 0.8333, 0.0, 0.4787], ["C", 0.6667, 0.1667, 0.4787], ["C", 0.8333, 0.5, 0.4787], ["C", 0.0, 0.8333, 0.4787], ["C", 0.0, 0.3333, 0.4787], ["Si", 0.1667, 0.6667, 0.4372], ["Si", 0.3333, 0.0, 0.4372], ["Si", 0.1667, 0.1667, 0.4372], ["Si", 0.3333, 0.5, 0.4372], ["Si", 0.5, 0.8333, 0.4372], ["Si", 0.5, 0.3333, 0.4372], ["Si", 0.6667, 0.6667, 0.4372], ["Si", 0.8333, 0.0, 0.4372], ["Si", 0.6667, 0.1667, 0.4372], ["Si", 0.8333, 0.5, 0.4372], ["Si", 0.0, 0.8333, 0.4372], ["Si", 0.0, 0.3333, 0.4372], ["C", 1.0, 0.5, 0.4234], ["C", 0.1667, 0.8333, 0.4234], ["C", 0.0, 0.0, 0.4234], ["C", 0.1667, 0.3333, 0.4234], ["C", 0.3333, 0.6667, 0.4234], ["C", 0.3333, 0.1667, 0.4234], ["C", 0.5, 0.5, 0.4234], ["C", 0.6667, 0.8333, 0.4234], ["C", 0.5, 1.0, 0.4234], ["C", 0.6667, 0.3333, 0.4234], ["C", 0.8333, 0.6667, 0.4234], ["C", 0.8333, 0.1667, 0.4234], ["Si", 1.0, 0.5, 0.3817], ["Si", 0.1667, 0.8333, 0.3817], ["Si", 0.0, 0.0, 0.3817], ["Si", 0.1667, 0.3333, 0.3817], ["Si", 0.3333, 0.6667, 0.3817], ["Si", 0.3333, 0.1667, 0.3817], ["Si", 0.5, 0.5, 0.3817], ["Si", 0.6667, 0.8333, 0.3817], ["Si", 0.5, 1.0, 0.3817], ["Si", 0.6667, 0.3333, 0.3817], ["Si", 0.8333, 0.6667, 0.3817], ["Si", 0.8333, 0.1667, 0.3817], ["C", 0.1667, 0.6667, 0.3678], ["C", 0.3333, 0.0, 0.3678], ["C", 0.1667, 0.1667, 0.3678], ["C", 0.3333, 0.5, 0.3678], ["C", 0.5, 0.8333, 0.3678], ["C", 0.5, 0.3333, 0.3678], ["C", 0.6667, 0.6667, 0.3678], ["C", 0.8333, 0.0, 0.3678], ["C", 0.6667, 0.1667, 0.3678], ["C", 0.8333, 0.5, 0.3678], ["C", 0.0, 0.8333, 0.3678], ["C", 0.0, 0.3333, 0.3678], ["H", 0.1667, 0.6667, 0.3443], ["H", 0.3333, 0.0, 0.3443], ["H", 0.1667, 0.1667, 0.3443], ["H", 0.3333, 0.5, 0.3443], ["H", 0.5, 0.8333, 0.3443], ["H", 0.5, 0.3333, 0.3443], ["H", 0.6667, 0.6667, 0.3443], ["H", 0.8333, 0.0, 0.3443], ["H", 0.6667, 0.1667, 0.3443], ["H", 0.8333, 0.5, 0.3443], ["H", 0.0, 0.8333, 0.3443], ["H", 0.0, 0.3333, 0.3443], ["Si", 0.0026, 0.502, 0.0002], ["Si", 0.1686, 0.8384, 0.0], ["Si", 0.998, 0.0016, 0.0002], ["Si", 0.167, 0.3365, 0.0015], ["Si", 0.3344, 0.6671, 0.9995], ["Si", 0.3342, 0.1743, 0.9995], ["Si", 0.5048, 0.5013, 0.9997], ["Si", 0.6601, 0.8267, 0.9982], ["Si", 0.5065, 0.0044, 0.9979], ["Si", 0.6716, 0.3377, 0.0002], ["Si", 0.8391, 0.6709, 0.0001], ["Si", 0.8347, 0.1697, 0.0003], ["C", 0.1688, 0.6696, 0.0131], ["C", 0.3377, 0.0054, 0.012], ["C", 0.165, 0.1678, 0.0141], ["C", 0.3362, 0.502, 0.0142], ["C", 0.4986, 0.8343, 0.0132], ["C", 0.503, 0.3351, 0.0138], ["C", 0.6706, 0.6679, 0.0138], ["C", 0.8297, 0.9988, 0.0128], ["C", 0.6693, 0.1696, 0.0138], ["C", 0.8379, 0.5041, 0.0144], ["C", 0.0024, 0.8381, 0.0141], ["C", 0.0, 0.3354, 0.0146], ["Si", 0.1672, 0.6672, 0.0552], ["Si", 0.3346, 0.0012, 0.0546], ["Si", 0.1663, 0.1666, 0.0555], ["Si", 0.3342, 0.5007, 0.0554], ["Si", 0.4996, 0.8334, 0.0548], ["Si", 0.5006, 0.3337, 0.0553], ["Si", 0.6674, 0.6669, 0.0551], ["Si", 0.8321, 0.9993, 0.0549], ["Si", 0.667, 0.1669, 0.0553], ["Si", 0.834, 0.5007, 0.0556], ["Si", 0.0001, 0.8342, 0.0555], ["Si", 0.9996, 0.3336, 0.0558], ["C", 0.1667, 0.5, 0.0692], ["C", 0.3333, 0.8333, 0.0692], ["C", 0.1667, 1.0, 0.0692], ["C", 0.3333, 0.3333, 0.0692], ["C", 0.5, 0.6667, 0.0692], ["C", 0.5, 0.1667, 0.0692], ["C", 0.6667, 0.5, 0.0692], ["C", 0.8333, 0.8333, 0.0692], ["C", 0.6667, 1.0, 0.0692], ["C", 0.8333, 0.3333, 0.0692], ["C", 0.0, 0.6667, 0.0692], ["C", 0.0, 0.1667, 0.0692], ["Si", 0.1667, 0.5, 0.1109], ["Si", 0.3333, 0.8333, 0.1109], ["Si", 0.1667, 1.0, 0.1109], ["Si", 0.3333, 0.3333, 0.1109], ["Si", 0.5, 0.6667, 0.1109], ["Si", 0.5, 0.1667, 0.1109], ["Si", 0.6667, 0.5, 0.1109], ["Si", 0.8333, 0.8333, 0.1109], ["Si", 0.6667, 1.0, 0.1109], ["Si", 0.8333, 0.3333, 0.1109], ["Si", 0.0, 0.6667, 0.1109], ["Si", 0.0, 0.1667, 0.1109], ["C", 0.1667, 0.6667, 0.1248], ["C", 0.3333, 0.0, 0.1248], ["C", 0.1667, 0.1667, 0.1248], ["C", 0.3333, 0.5, 0.1248], ["C", 0.5, 0.8333, 0.1248], ["C", 0.5, 0.3333, 0.1248], ["C", 0.6667, 0.6667, 0.1248], ["C", 0.8333, 0.0, 0.1248], ["C", 0.6667, 0.1667, 0.1248], ["C", 0.8333, 0.5, 0.1248], ["C", 0.0, 0.8333, 0.1248], ["C", 0.0, 0.3333, 0.1248], ["Si", 0.1667, 0.6667, 0.1664], ["Si", 0.3333, 0.0, 0.1664], ["Si", 0.1667, 0.1667, 0.1664], ["Si", 0.3333, 0.5, 0.1664], ["Si", 0.5, 0.8333, 0.1664], ["Si", 0.5, 0.3333, 0.1664], ["Si", 0.6667, 0.6667, 0.1664], ["Si", 0.8333, 0.0, 0.1664], ["Si", 0.6667, 0.1667, 0.1664], ["Si", 0.8333, 0.5, 0.1664], ["Si", 0.0, 0.8333, 0.1664], ["Si", 0.0, 0.3333, 0.1664], ["C", 1.0, 0.5, 0.1801], ["C", 0.1667, 0.8333, 0.1801], ["C", 0.0, 0.0, 0.1801], ["C", 0.1667, 0.3333, 0.1801], ["C", 0.3333, 0.6667, 0.1801], ["C", 0.3333, 0.1667, 0.1801], ["C", 0.5, 0.5, 0.1801], ["C", 0.6667, 0.8333, 0.1801], ["C", 0.5, 1.0, 0.1801], ["C", 0.6667, 0.3333, 0.1801], ["C", 0.8333, 0.6667, 0.1801], ["C", 0.8333, 0.1667, 0.1801], ["Si", 1.0, 0.5, 0.2218], ["Si", 0.1667, 0.8333, 0.2218], ["Si", 0.0, 0.0, 0.2218], ["Si", 0.1667, 0.3333, 0.2218], ["Si", 0.3333, 0.6667, 0.2218], ["Si", 0.3333, 0.1667, 0.2218], ["Si", 0.5, 0.5, 0.2218], ["Si", 0.6667, 0.8333, 0.2218], ["Si", 0.5, 1.0, 0.2218], ["Si", 0.6667, 0.3333, 0.2218], ["Si", 0.8333, 0.6667, 0.2218], ["Si", 0.8333, 0.1667, 0.2218], ["C", 0.1667, 0.6667, 0.2357], ["C", 0.3333, 0.0, 0.2357], ["C", 0.1667, 0.1667, 0.2357], ["C", 0.3333, 0.5, 0.2357], ["C", 0.5, 0.8333, 0.2357], ["C", 0.5, 0.3333, 0.2357], ["C", 0.6667, 0.6667, 0.2357], ["C", 0.8333, 0.0, 0.2357], ["C", 0.6667, 0.1667, 0.2357], ["C", 0.8333, 0.5, 0.2357], ["C", 0.0, 0.8333, 0.2357], ["C", 0.0, 0.3333, 0.2357], ["H", 0.1667, 0.6667, 0.2593], ["H", 0.3333, 0.0, 0.2593], ["H", 0.1667, 0.1667, 0.2593], ["H", 0.3333, 0.5, 0.2593], ["H", 0.5, 0.8333, 0.2593], ["H", 0.5, 0.3333, 0.2593], ["H", 0.6667, 0.6667, 0.2593], ["H", 0.8333, 0.0, 0.2593], ["H", 0.6667, 0.1667, 0.2593], ["H", 0.8333, 0.5, 0.2593], ["H", 0.0, 0.8333, 0.2593], ["H", 0.0, 0.3333, 0.2593], ["Al", 0.5119, 0.1895, 0.8939], ["O", 0.8365, 0.674, 0.6391], ["O", 0.7438, 0.2693, 0.8082], ["O", 0.1632, 0.8291, 0.6393], ["O", 0.2206, 0.0211, 0.6892], ["Al", 0.8156, 0.6857, 0.6768], ["O", 0.1877, 0.0476, 0.9202], ["O", 0.1578, 0.8454, 0.9643], ["O", 0.1124, 0.1881, 0.7582], ["Ta", 0.9688, 0.3506, 0.6718], ["O", 0.662, 0.2169, 0.9122], ["O", 0.9772, 0.6873, 0.6917], ["O", 0.9897, 0.4801, 0.6405], ["O", 0.592, 0.9669, 0.7926], ["Ta", 0.1594, 0.8309, 0.6798], ["O", 0.1068, 0.785, 0.902], ["O", 0.1984, 0.8561, 0.7288], ["O", 0.1081, 0.5135, 0.9088], ["O", 0.8299, 0.8458, 0.6868], ["O", 0.1568, 0.4688, 0.6884], ["O", 0.8732, 0.3955, 0.6998], ["O", 0.5306, 0.2025, 0.6909], ["O", 0.6789, 0.9855, 0.6865], ["Ta", 0.5194, 0.8565, 0.6669], ["O", 0.548, 0.2357, 0.8537], ["O", 0.84, 0.1705, 0.9633], ["O", 0.5062, 0.5054, 0.9642], ["O", 0.6598, 0.3464, 0.6378], ["Ta", 0.9961, 0.558, 0.8855], ["Al", 0.841, 0.5046, 0.9487], ["Ta", 0.3937, 0.0604, 0.7136], ["Ta", 0.0545, 0.8751, 0.9329], ["O", 0.5324, 0.0168, 0.9627], ["Ta", 0.5505, 0.8836, 0.8313], ["O", 0.7233, 0.5096, 0.8306], ["Ta", 0.5254, 0.3493, 0.6657], ["O", 0.6954, 0.3533, 0.9648], ["O", 0.5698, 0.7723, 0.7465], ["Al", 0.4026, 0.1757, 0.8285], ["O", 0.7714, 0.6266, 0.7345], ["Al", 0.677, 0.1099, 0.9381], ["O", 0.4953, 0.9802, 0.6386], ["Al", 0.8323, 0.4987, 0.7273], ["O", 0.8893, 0.8632, 0.9121], ["O", 0.9805, 0.0128, 0.6404], ["Al", 0.9388, 0.1078, 0.9396], ["O", 0.3525, 0.6694, 0.6388], ["Al", 0.4888, 0.6389, 0.9438], ["O", 0.6775, 0.5063, 0.6854], ["Ta", 0.649, 0.1917, 0.7738], ["Ta", 0.7326, 0.8599, 0.8926], ["O", 0.8093, 0.1642, 0.7547], ["O", 0.3731, 0.371, 0.6872], ["O", 0.4574, 0.1439, 0.7927], ["O", 0.7727, 0.0278, 0.9183], ["Al", 0.8423, 0.9887, 0.6663], ["Ta", 0.3289, 0.4982, 0.6683], ["O", 0.6793, 0.9663, 0.8617], ["Ta", 0.2441, 0.8841, 0.8682], ["O", 0.3568, 0.1744, 0.7406], ["O", 0.5669, 0.7182, 0.9083], ["Al", 0.7295, 0.3536, 0.8403], ["Ta", 0.247, 0.1401, 0.7752], ["O", 0.1537, 0.3405, 0.9658], ["O", 0.3679, 0.1986, 0.6395], ["O", 0.0048, 0.5004, 0.9632], ["O", 0.0884, 0.2141, 0.9175], ["O", 0.857, 0.5493, 0.9118], ["O", 0.7649, 0.7706, 0.8581], ["O", 0.853, 0.1816, 0.6424], ["O", 0.6681, 0.856, 0.639], ["O", 0.9877, 0.5942, 0.7535], ["O", 0.5326, 0.7052, 0.8272], ["O", 0.359, 0.8734, 0.689], ["O", 0.173, 0.3608, 0.6397], ["O", 0.9891, 0.0002, 0.9633], ["O", 0.3977, 0.9963, 0.8926], ["O", 0.8642, 0.9313, 0.7449], ["O", 0.374, 0.8559, 0.8418], ["O", 0.954, 0.1655, 0.695], ["Ta", 0.934, 0.1185, 0.7363], ["O", 0.104, 0.6884, 0.8536], ["O", 0.8618, 0.6698, 0.964], ["Ta", 0.2838, 0.2777, 0.9297], ["O", 0.4865, 0.4934, 0.639], ["O", 0.4623, 0.6742, 0.6869], ["O", 0.3274, 0.6477, 0.9626], ["Al", 0.178, 0.492, 0.9425], ["Ta", 0.7133, 0.7271, 0.7578], ["O", 0.3266, 0.2024, 0.9645], ["O", 0.6314, 0.7978, 0.9634], ["O", 0.5038, 0.0176, 0.7426], ["Ta", 0.6979, 0.6632, 0.8219], ["O", 0.5908, 0.5815, 0.785], ["O", 0.8327, 0.7948, 0.795], ["O", 0.4189, 0.2827, 0.9032], ["O", 0.2487, 0.0288, 0.8451], ["O", 0.3071, 0.25, 0.8089], ["Al", 0.4881, 0.8609, 0.7611], ["O", 0.8756, 0.3991, 0.8626], ["Ta", 0.1423, 0.7694, 0.7641], ["O", 0.3056, 0.7585, 0.7732], ["O", 0.145, 0.9378, 0.7824], ["O", 0.7005, 0.3464, 0.7496], ["O", 0.3285, 0.4776, 0.9248]]}, "structure_after_r2scan": {"lattice_angstrom": [[9.228, 5.328, 0.0], [-9.228, 5.328, 0.0], [0.0, 0.0, 45.408]], "sites_fractional": [["Si", 0.9966, 0.4955, 0.6043], ["Si", 0.1656, 0.8323, 0.6028], ["Si", 0.0037, 0.0029, 0.6034], ["Si", 0.1672, 0.3356, 0.6032], ["Si", 0.3364, 0.6672, 0.603], ["Si", 0.3386, 0.1717, 0.6046], ["Si", 0.4975, 0.4991, 0.6024], ["Si", 0.6699, 0.8379, 0.6029], ["Si", 0.5012, 0.9986, 0.6041], ["Si", 0.6664, 0.3361, 0.6032], ["Si", 0.8338, 0.6711, 0.6043], ["Si", 0.8362, 0.1679, 0.6037], ["C", 0.1661, 0.6643, 0.5909], ["C", 0.3344, 0.0008, 0.591], ["C", 0.1705, 0.1698, 0.5903], ["C", 0.3329, 0.5007, 0.5889], ["C", 0.5015, 0.834, 0.5893], ["C", 0.5017, 0.3357, 0.5888], ["C", 0.6656, 0.6683, 0.5903], ["C", 0.8355, 0.0022, 0.5893], ["C", 0.6681, 0.1679, 0.5909], ["C", 0.8346, 0.5028, 0.5905], ["C", 0.0015, 0.8351, 0.5896], ["C", 0.9999, 0.3331, 0.5895], ["Si", 0.1661, 0.6656, 0.5484], ["Si", 0.3336, 0.0004, 0.5486], ["Si", 0.1677, 0.1674, 0.5485], ["Si", 0.3331, 0.4999, 0.5477], ["Si", 0.5003, 0.8333, 0.5479], ["Si", 0.5001, 0.3336, 0.5478], ["Si", 0.6663, 0.6669, 0.5483], ["Si", 0.8336, 0.0005, 0.548], ["Si", 0.6669, 0.1667, 0.5486], ["Si", 0.8337, 0.5006, 0.5485], ["Si", 0.0002, 0.8336, 0.5482], ["Si", 0.9997, 0.333, 0.548], ["C", 0.1667, 0.5, 0.5343], ["C", 0.3333, 0.8333, 0.5343], ["C", 0.1667, 1.0, 0.5343], ["C", 0.3333, 0.3333, 0.5343], ["C", 0.5, 0.6667, 0.5343], ["C", 0.5, 0.1667, 0.5343], ["C", 0.6667, 0.5, 0.5343], ["C", 0.8333, 0.8333, 0.5343], ["C", 0.6667, 1.0, 0.5343], ["C", 0.8333, 0.3333, 0.5343], ["C", 0.0, 0.6667, 0.5343], ["C", 0.0, 0.1667, 0.5343], ["Si", 0.1667, 0.5, 0.4926], ["Si", 0.3333, 0.8333, 0.4926], ["Si", 0.1667, 1.0, 0.4926], ["Si", 0.3333, 0.3333, 0.4926], ["Si", 0.5, 0.6667, 0.4926], ["Si", 0.5, 0.1667, 0.4926], ["Si", 0.6667, 0.5, 0.4926], ["Si", 0.8333, 0.8333, 0.4926], ["Si", 0.6667, 1.0, 0.4926], ["Si", 0.8333, 0.3333, 0.4926], ["Si", 0.0, 0.6667, 0.4926], ["Si", 0.0, 0.1667, 0.4926], ["C", 0.1667, 0.6667, 0.4787], ["C", 0.3333, 0.0, 0.4787], ["C", 0.1667, 0.1667, 0.4787], ["C", 0.3333, 0.5, 0.4787], ["C", 0.5, 0.8333, 0.4787], ["C", 0.5, 0.3333, 0.4787], ["C", 0.6667, 0.6667, 0.4787], ["C", 0.8333, 0.0, 0.4787], ["C", 0.6667, 0.1667, 0.4787], ["C", 0.8333, 0.5, 0.4787], ["C", 0.0, 0.8333, 0.4787], ["C", 0.0, 0.3333, 0.4787], ["Si", 0.1667, 0.6667, 0.4372], ["Si", 0.3333, 0.0, 0.4372], ["Si", 0.1667, 0.1667, 0.4372], ["Si", 0.3333, 0.5, 0.4372], ["Si", 0.5, 0.8333, 0.4372], ["Si", 0.5, 0.3333, 0.4372], ["Si", 0.6667, 0.6667, 0.4372], ["Si", 0.8333, 0.0, 0.4372], ["Si", 0.6667, 0.1667, 0.4372], ["Si", 0.8333, 0.5, 0.4372], ["Si", 0.0, 0.8333, 0.4372], ["Si", 0.0, 0.3333, 0.4372], ["C", 1.0, 0.5, 0.4234], ["C", 0.1667, 0.8333, 0.4234], ["C", 0.0, 0.0, 0.4234], ["C", 0.1667, 0.3333, 0.4234], ["C", 0.3333, 0.6667, 0.4234], ["C", 0.3333, 0.1667, 0.4234], ["C", 0.5, 0.5, 0.4234], ["C", 0.6667, 0.8333, 0.4234], ["C", 0.5, 1.0, 0.4234], ["C", 0.6667, 0.3333, 0.4234], ["C", 0.8333, 0.6667, 0.4234], ["C", 0.8333, 0.1667, 0.4234], ["Si", 1.0, 0.5, 0.3817], ["Si", 0.1667, 0.8333, 0.3817], ["Si", 0.0, 0.0, 0.3817], ["Si", 0.1667, 0.3333, 0.3817], ["Si", 0.3333, 0.6667, 0.3817], ["Si", 0.3333, 0.1667, 0.3817], ["Si", 0.5, 0.5, 0.3817], ["Si", 0.6667, 0.8333, 0.3817], ["Si", 0.5, 1.0, 0.3817], ["Si", 0.6667, 0.3333, 0.3817], ["Si", 0.8333, 0.6667, 0.3817], ["Si", 0.8333, 0.1667, 0.3817], ["C", 0.1667, 0.6667, 0.3678], ["C", 0.3333, 0.0, 0.3678], ["C", 0.1667, 0.1667, 0.3678], ["C", 0.3333, 0.5, 0.3678], ["C", 0.5, 0.8333, 0.3678], ["C", 0.5, 0.3333, 0.3678], ["C", 0.6667, 0.6667, 0.3678], ["C", 0.8333, 0.0, 0.3678], ["C", 0.6667, 0.1667, 0.3678], ["C", 0.8333, 0.5, 0.3678], ["C", 0.0, 0.8333, 0.3678], ["C", 0.0, 0.3333, 0.3678], ["H", 0.1667, 0.6667, 0.3443], ["H", 0.3333, 0.0, 0.3443], ["H", 0.1667, 0.1667, 0.3443], ["H", 0.3333, 0.5, 0.3443], ["H", 0.5, 0.8333, 0.3443], ["H", 0.5, 0.3333, 0.3443], ["H", 0.6667, 0.6667, 0.3443], ["H", 0.8333, 0.0, 0.3443], ["H", 0.6667, 0.1667, 0.3443], ["H", 0.8333, 0.5, 0.3443], ["H", 0.0, 0.8333, 0.3443], ["H", 0.0, 0.3333, 0.3443], ["Si", 0.0006, 0.4984, 0.0006], ["Si", 0.1665, 0.8347, 0.0003], ["Si", 0.9952, 0.9973, 0.0004], ["Si", 0.1644, 0.3323, 0.0015], ["Si", 0.3317, 0.6633, 0.9997], ["Si", 0.3315, 0.1709, 0.9993], ["Si", 0.5026, 0.4982, 0.0], ["Si", 0.6573, 0.8235, 0.9984], ["Si", 0.5027, 0.0001, 0.9982], ["Si", 0.6682, 0.3321, 0.0003], ["Si", 0.8365, 0.6673, 0.0001], ["Si", 0.8313, 0.1647, 0.9999], ["C", 0.1667, 0.6665, 0.0132], ["C", 0.3349, 0.0025, 0.012], ["C", 0.1628, 0.1643, 0.0139], ["C", 0.3339, 0.4986, 0.0142], ["C", 0.4961, 0.8311, 0.0133], ["C", 0.5008, 0.3317, 0.0136], ["C", 0.669, 0.6653, 0.0138], ["C", 0.8275, 0.9956, 0.0127], ["C", 0.6669, 0.1655, 0.0138], ["C", 0.835, 0.5003, 0.0141], ["C", 0.0002, 0.8343, 0.0141], ["C", 0.9973, 0.3314, 0.0142], ["Si", 0.1669, 0.6667, 0.0552], ["Si", 0.3341, 0.0008, 0.0546], ["Si", 0.1659, 0.166, 0.0555], ["Si", 0.3338, 0.5, 0.0554], ["Si", 0.4991, 0.8328, 0.0549], ["Si", 0.5002, 0.333, 0.0552], ["Si", 0.6673, 0.6666, 0.0552], ["Si", 0.8316, 0.9987, 0.0549], ["Si", 0.6666, 0.1662, 0.0552], ["Si", 0.8336, 0.5001, 0.0555], ["Si", 0.9997, 0.8335, 0.0555], ["Si", 0.9989, 0.3328, 0.0557], ["C", 0.1667, 0.5, 0.0692], ["C", 0.3333, 0.8333, 0.0692], ["C", 0.1667, 1.0, 0.0692], ["C", 0.3333, 0.3333, 0.0692], ["C", 0.5, 0.6667, 0.0692], ["C", 0.5, 0.1667, 0.0692], ["C", 0.6667, 0.5, 0.0692], ["C", 0.8333, 0.8333, 0.0692], ["C", 0.6667, 1.0, 0.0692], ["C", 0.8333, 0.3333, 0.0692], ["C", 0.0, 0.6667, 0.0692], ["C", 0.0, 0.1667, 0.0692], ["Si", 0.1667, 0.5, 0.1109], ["Si", 0.3333, 0.8333, 0.1109], ["Si", 0.1667, 1.0, 0.1109], ["Si", 0.3333, 0.3333, 0.1109], ["Si", 0.5, 0.6667, 0.1109], ["Si", 0.5, 0.1667, 0.1109], ["Si", 0.6667, 0.5, 0.1109], ["Si", 0.8333, 0.8333, 0.1109], ["Si", 0.6667, 1.0, 0.1109], ["Si", 0.8333, 0.3333, 0.1109], ["Si", 0.0, 0.6667, 0.1109], ["Si", 0.0, 0.1667, 0.1109], ["C", 0.1667, 0.6667, 0.1248], ["C", 0.3333, 0.0, 0.1248], ["C", 0.1667, 0.1667, 0.1248], ["C", 0.3333, 0.5, 0.1248], ["C", 0.5, 0.8333, 0.1248], ["C", 0.5, 0.3333, 0.1248], ["C", 0.6667, 0.6667, 0.1248], ["C", 0.8333, 0.0, 0.1248], ["C", 0.6667, 0.1667, 0.1248], ["C", 0.8333, 0.5, 0.1248], ["C", 0.0, 0.8333, 0.1248], ["C", 0.0, 0.3333, 0.1248], ["Si", 0.1667, 0.6667, 0.1664], ["Si", 0.3333, 0.0, 0.1664], ["Si", 0.1667, 0.1667, 0.1664], ["Si", 0.3333, 0.5, 0.1664], ["Si", 0.5, 0.8333, 0.1664], ["Si", 0.5, 0.3333, 0.1664], ["Si", 0.6667, 0.6667, 0.1664], ["Si", 0.8333, 0.0, 0.1664], ["Si", 0.6667, 0.1667, 0.1664], ["Si", 0.8333, 0.5, 0.1664], ["Si", 0.0, 0.8333, 0.1664], ["Si", 0.0, 0.3333, 0.1664], ["C", 1.0, 0.5, 0.1801], ["C", 0.1667, 0.8333, 0.1801], ["C", 0.0, 0.0, 0.1801], ["C", 0.1667, 0.3333, 0.1801], ["C", 0.3333, 0.6667, 0.1801], ["C", 0.3333, 0.1667, 0.1801], ["C", 0.5, 0.5, 0.1801], ["C", 0.6667, 0.8333, 0.1801], ["C", 0.5, 1.0, 0.1801], ["C", 0.6667, 0.3333, 0.1801], ["C", 0.8333, 0.6667, 0.1801], ["C", 0.8333, 0.1667, 0.1801], ["Si", 1.0, 0.5, 0.2218], ["Si", 0.1667, 0.8333, 0.2218], ["Si", 0.0, 0.0, 0.2218], ["Si", 0.1667, 0.3333, 0.2218], ["Si", 0.3333, 0.6667, 0.2218], ["Si", 0.3333, 0.1667, 0.2218], ["Si", 0.5, 0.5, 0.2218], ["Si", 0.6667, 0.8333, 0.2218], ["Si", 0.5, 1.0, 0.2218], ["Si", 0.6667, 0.3333, 0.2218], ["Si", 0.8333, 0.6667, 0.2218], ["Si", 0.8333, 0.1667, 0.2218], ["C", 0.1667, 0.6667, 0.2357], ["C", 0.3333, 0.0, 0.2357], ["C", 0.1667, 0.1667, 0.2357], ["C", 0.3333, 0.5, 0.2357], ["C", 0.5, 0.8333, 0.2357], ["C", 0.5, 0.3333, 0.2357], ["C", 0.6667, 0.6667, 0.2357], ["C", 0.8333, 0.0, 0.2357], ["C", 0.6667, 0.1667, 0.2357], ["C", 0.8333, 0.5, 0.2357], ["C", 0.0, 0.8333, 0.2357], ["C", 0.0, 0.3333, 0.2357], ["H", 0.1667, 0.6667, 0.2593], ["H", 0.3333, 0.0, 0.2593], ["H", 0.1667, 0.1667, 0.2593], ["H", 0.3333, 0.5, 0.2593], ["H", 0.5, 0.8333, 0.2593], ["H", 0.5, 0.3333, 0.2593], ["H", 0.6667, 0.6667, 0.2593], ["H", 0.8333, 0.0, 0.2593], ["H", 0.6667, 0.1667, 0.2593], ["H", 0.8333, 0.5, 0.2593], ["H", 0.0, 0.8333, 0.2593], ["H", 0.0, 0.3333, 0.2593], ["Al", 0.4782, 0.1579, 0.892], ["O", 0.8317, 0.6869, 0.6391], ["O", 0.734, 0.2167, 0.81], ["O", 0.1584, 0.8196, 0.6393], ["O", 0.2152, 0.9933, 0.6914], ["Al", 0.8064, 0.694, 0.6764], ["O", 0.1768, 0.0315, 0.9212], ["O", 0.1549, 0.8364, 0.9644], ["O", 0.0359, 0.0936, 0.7465], ["Ta", 0.9644, 0.3385, 0.6724], ["O", 0.6293, 0.1857, 0.9101], ["O", 0.9607, 0.6926, 0.691], ["O", 0.9822, 0.4683, 0.6407], ["O", 0.5634, 0.8973, 0.7933], ["Ta", 0.1503, 0.807, 0.6799], ["O", 0.0827, 0.759, 0.9022], ["O", 0.1848, 0.7926, 0.7265], ["O", 0.0923, 0.4909, 0.909], ["O", 0.839, 0.8725, 0.6875], ["O", 0.1515, 0.4654, 0.6882], ["O", 0.8564, 0.3734, 0.6995], ["O", 0.5175, 0.1953, 0.6947], ["O", 0.6595, 0.9623, 0.6955], ["Ta", 0.5238, 0.8497, 0.6678], ["O", 0.5142, 0.1953, 0.851], ["O", 0.8302, 0.1576, 0.9625], ["O", 0.5053, 0.5017, 0.9645], ["O", 0.6551, 0.3405, 0.6391], ["Ta", 0.9655, 0.5126, 0.8854], ["Al", 0.8362, 0.4955, 0.9494], ["Ta", 0.3919, 0.0289, 0.7145], ["Ta", 0.0459, 0.8583, 0.9335], ["O", 0.5235, 0.0087, 0.9629], ["Ta", 0.5185, 0.822, 0.8328], ["O", 0.7241, 0.4705, 0.8355], ["Ta", 0.5181, 0.3405, 0.6667], ["O", 0.692, 0.3425, 0.9648], ["O", 0.5093, 0.6777, 0.7515], ["Al", 0.3703, 0.1195, 0.8238], ["O", 0.7161, 0.5368, 0.7384], ["Al", 0.6636, 0.0988, 0.9377], ["O", 0.5069, 0.9805, 0.6398], ["Al", 0.7976, 0.4288, 0.7322], ["O", 0.8804, 0.8564, 0.9135], ["O", 0.0001, 0.009, 0.6386], ["Al", 0.9219, 0.0852, 0.939], ["O", 0.3542, 0.6677, 0.6394], ["Al", 0.4816, 0.6307, 0.9447], ["O", 0.6574, 0.5175, 0.6826], ["Ta", 0.6321, 0.1216, 0.777], ["Ta", 0.7225, 0.8435, 0.893], ["O", 0.7619, 0.0716, 0.7518], ["O", 0.3602, 0.3583, 0.6872], ["O", 0.4524, 0.0794, 0.7946], ["O", 0.7582, 0.0152, 0.9171], ["Al", 0.8672, 0.0094, 0.66], ["Ta", 0.3242, 0.4896, 0.6679], ["O", 0.6576, 0.9294, 0.8601], ["Ta", 0.2145, 0.8407, 0.8672], ["O", 0.3187, 0.1064, 0.7432], ["O", 0.5571, 0.705, 0.9089], ["Al", 0.7061, 0.2985, 0.8417], ["Ta", 0.1672, 0.0643, 0.7687], ["O", 0.1498, 0.3336, 0.9657], ["O", 0.3648, 0.1934, 0.64], ["O", 0.0021, 0.4958, 0.9634], ["O", 0.0745, 0.1969, 0.9178], ["O", 0.8334, 0.5154, 0.9117], ["O", 0.7537, 0.7391, 0.8604], ["O", 0.8515, 0.1663, 0.6408], ["O", 0.6813, 0.8628, 0.6401], ["O", 0.9587, 0.5323, 0.7538], ["O", 0.5071, 0.6461, 0.8325], ["O", 0.3596, 0.8602, 0.6877], ["O", 0.1689, 0.3552, 0.6394], ["O", 0.9812, 0.9891, 0.9635], ["O", 0.3637, 0.9658, 0.8912], ["O", 0.795, 0.8321, 0.7441], ["O", 0.3438, 0.7928, 0.8456], ["O", 0.9386, 0.1515, 0.6899], ["Ta", 0.8445, 0.0027, 0.725], ["O", 0.0629, 0.6446, 0.8537], ["O", 0.8598, 0.6636, 0.9636], ["Ta", 0.2702, 0.2646, 0.9293], ["O", 0.4759, 0.4839, 0.6388], ["O", 0.4658, 0.6654, 0.6864], ["O", 0.3222, 0.6402, 0.9627], ["Al", 0.1706, 0.4833, 0.943], ["Ta", 0.6594, 0.6401, 0.762], ["O", 0.322, 0.1973, 0.964], ["O", 0.6261, 0.793, 0.9635], ["O", 0.4744, 0.9549, 0.7431], ["Ta", 0.6781, 0.6113, 0.8271], ["O", 0.5567, 0.5048, 0.7926], ["O", 0.792, 0.7339, 0.7967], ["O", 0.3973, 0.2628, 0.9012], ["O", 0.2184, 0.9759, 0.8416], ["O", 0.2587, 0.1715, 0.8014], ["Al", 0.4518, 0.7954, 0.7622], ["O", 0.8503, 0.3415, 0.8652], ["Ta", 0.1146, 0.7102, 0.7619], ["O", 0.2729, 0.703, 0.776], ["O", 0.094, 0.8672, 0.7779], ["O", 0.6732, 0.2697, 0.751], ["O", 0.3209, 0.4671, 0.9248]]}, "definitions": "The barrier for holes is the channel's valence edge less the insulator's, and that for electrons is the insulator's conduction edge less the channel's. By our own rule, the glass's valence edge passes over one filled level for every 20 anions, which in oxides usually puts it 0.2 to 0.7 eV under the highest, and with nitrogen can put it further. Its conduction edge passes over up to as many empty levels that are spread over fewer than ten atoms.", "notes_on_the_results": {"known_limit": "Against 12 measured cases on GaN and SiC, ten of this method's conduction edges were within about 0.8 eV, as often high as low. MgO's was about 3 eV too low, and that of an oxide of Al and Ti 1.5 eV too high. So a change in the barrier for electrons between insulators was no better than predicting none. "}, "run_times": ["r²SCAN and HSE06 on the channel's crystal (8 atoms): 8 s on 16 vCPUs (Intel Xeon).", "melt, quench and vibrations of the glass with PET-MAD, 6 runs (105 atoms): 1,544 to 1,998 s each on 4 vCPUs (AMD EPYC, Intel Xeon).", "r²SCAN relaxation of the glass in the DFT code, 6 runs (105 atoms): 143 to 488 s each on 16 vCPUs (AMD EPYC).", "levels of the glass in the DFT code, once with HSE06 and twice with dielectric-dependent PBE0, 6 runs (105 atoms): 181 to 343 s each on 16 vCPUs (AMD EPYC).", "melt and quench of the insulator on the channel with PET-MAD, 10 runs (273 atoms): 668 to 1,260 s each on 16 vCPUs (AMD EPYC, Intel Xeon).", "r²SCAN relaxation of the stack in the DFT code, 10 runs (369 atoms): 158 to 408 s each on 16 vCPUs (AMD EPYC, Intel Xeon)."]}